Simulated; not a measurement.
{"formula": "Rb2SmTbO4", "space_group": "P2/m", "property": "relaxed structure and formation energy", "method": {"name": "r²SCAN", "program": "our DFT code", "known_error": "On compounds of trivalent lanthanides with 4f in the core in our tests, it missed measured volumes by 1.5% and five formation enthalpies by 0.1 eV per atom on average. Its competing phases and elements may have used any of our builds. Put on one zero, their energies agreed within 0.13 meV per atom in nine of ten, but about one magnetic run in fifty ended in another state."}, "notes": ["A learned potential took the relaxation's first steps, and DFT finished it. No distortion of lower symmetry was looked for, except any that an order of spins or orbitals brings, so the crystal may be unstable against one.", "The hull is built from a list of measured and predicted phases of these elements, in the same method. Most of those were relaxed by a learned potential and then loosely by DFT, which in a few left the potential's cell as it was.", "A label such as Rb1 counts that element's sites, in the structure's order.", "Our list of phases has no other structure of this formula, so none was compared.", "Sm and Tb are calculated as trivalent, with their 4f electrons held in the core, so those moments and levels are left out. Their PAW files are pslibrary's, regenerated with an added f projector that was set by agreement with VASP.", "The gap in r²SCAN is usually too narrow, unless a real 4f level lies inside it."], "values": {"formation_energy_eV_per_atom": -2.904, "energy_above_hull_meV_per_atom": 2, "band_gap_eV": 3.93, "gap_is_direct": false, "least_direct_gap_eV": 3.97, "density_g_per_cm3": 6.37, "volume_Å3_per_atom": 17.73, "magnetic_order_without_4f_moments": "none", "dimensions_of_bonding": 3, "is_polar": false, "nearest_neighbours_Å": {"Tb–O": 2.33, "Sm–O": 2.37, "Rb–O": 2.92}, "neighbours": {"Rb1": "6 O (4 at 2.94 and 2 at 2.95 Å)", "Rb2": "6 O at 2.92 Å", "Sm": "6 O (4 at 2.37 and 2 at 2.38 Å) [SmO₆ octahedron, angles 82 to 98°]", "Tb": "6 O (2 at 2.33 and 4 at 2.34 Å) [TbO₆ octahedron, angles 82 to 98°]", "O1": "1 Tb at 2.33 Å, 2 Sm at 2.37 Å and 3 Rb (2 at 2.92 and 1 at 2.95 Å)", "O2": "2 Tb at 2.34 Å, 1 Sm at 2.38 Å and 3 Rb (1 at 2.92 and 2 at 2.94 Å)"}, "shortest_distances_of_other_pairs_Å": {"Rb–Rb": 3.54, "Sm–Sm": 3.54, "Tb–Tb": 3.54, "Sm–Tb": 3.54, "Rb–Sm": 3.85, "Rb–Tb": 3.85}, "lowest_mixture_of_other_formulas": [{"formula": "RbSmO2", "space_group": "R-3m", "share_of_atoms": 0.5, "formation_energy_eV_per_atom": -2.862, "structure_is_from": "the Materials Project"}, {"formula": "RbTbO2", "space_group": "R-3m", "share_of_atoms": 0.5, "formation_energy_eV_per_atom": -2.951, "structure_is_by_analogy": true}], "energy_above_that_mixture_meV_per_atom": 2}, "structure": {"cell": {"a": 6.135, "b": 3.542, "c": 6.842, "beta": 107.39}, "sites": [["Rb", "1a", 0, 0, 0], ["Rb", "1e", 0.5, 0.5, 0], ["Sm", "1f", 0, 0.5, 0.5], ["Tb", "1g", 0.5, 0, 0.5], ["O", "2m", 0.2311, 0, 0.6789], ["O", "2n", 0.2786, 0.5, 0.3223]], "relaxed_in": "r²SCAN", "before_relaxation": {"source": "a calculated one from the Alexandria database", "space_group": "P2/m", "cell": {"a": 6.19, "b": 3.574, "c": 6.898, "beta": 107.38}, "sites": [["Rb", "1a", 0, 0, 0], ["Rb", "1e", 0.5, 0.5, 0], ["Sm", "1f", 0, 0.5, 0.5], ["Tb", "1g", 0.5, 0, 0.5], ["O", "2m", 0.2305, 0, 0.6779], ["O", "2n", 0.2788, 0.5, 0.323]]}}, "notes_on_the_results": {"notes": ["Through its 6 O, Sm shares edges with 2 Sm and 4 Tb. Through its 6 O, Tb shares edges with 4 Sm and 2 Tb. That count leaves out Rb.", "The formation energy is relative to bcc Rb, rhombohedral Sm, hcp Tb (taken without spin, though weak 5d moments would lower that metal by about 20 meV per atom in r²SCAN with 4f frozen) and O₂ molecules.", "Holding 4f in the core leaves false steps in formation energy from one lanthanide to the next. In our tests against measurement, and relative to La₂O₃, the sesquioxides in plain r²SCAN are bound too weakly by 0.4 eV for each Pr, 0.25 for Nd and 0.1 for Sm, and too strongly by up to 0.1 for Tb to Er and 0.2 for Tm. Gd's and Lu's, with 4f in the valence, are 0.15 and 0.2 too weak on that scale. The steps are smaller in alloys. The energy above the hull mostly cancels these steps. A frozen 4f shell overstates the lanthanides' contraction. In our r²SCAN tests against measured cells, insulators' volumes were typically 2% too large with Pr or Nd and 1 to 2% too small with Dy to Tm, against 0.5% too large with Y, La or Lu. Sm's empty 4f level may really lie below the conduction band, and narrow the gap. Tb's filled 4f level can really lie above the anions' bands, and narrow the gap greatly. Tb₂O₃'s measured optical gap is 3.8 eV (quoted by Gillen et al., arXiv:1208.0503), while in our test HSE06 gave 5.1 with Tb's 4f shell frozen.", "No moments survive from a start with parallel spins.", "The band gap is indirect, from Γ to the zone-boundary point k = (0.5, 0.5, −0.5). The least direct gap lies at Γ. Here k is in the reciprocal axes of the conventional cell."]}, "run_times": {"relaxation_and_ground_state": ["The learned potential PET-OMat, first guess at the structure, which DFT may not use (8 atoms): 8 s on 4 vCPUs (Intel Xeon).", "Our DFT code, r²SCAN single point, 2 runs (8 atoms): 10 s (72 k-points, spin-polarised) and 12 s (270 k-points) on 4 vCPUs (Intel Xeon).", "Our DFT code, r²SCAN relaxation (8 atoms, 72 k-points, 6 steps): 12 s on 4 vCPUs (Intel Xeon).", "Our DFT code, r²SCAN single point with band energies, 3 runs (8 atoms, 72 k-points): from 9 s (bands at 37 k-points) to 10 s (bands at 48 k-points) on 4 vCPUs (Intel Xeon), summing to 29 s.", "Together these used 4.7 vCPU-minutes."]}}